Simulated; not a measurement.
{"formula": "LaMnInTe3", "space_group": "Cmcm", "property": "refractive index and optical absorption", "method": {"name": "r²SCAN+rVV10 by independent particles, moved to HSE06's gap, without excitons, local fields, phonons or spin–orbit coupling", "program": "dft", "known_error": "We have no test on magnets, and in our tests on 54 other crystals with direct gaps over 1.2 eV, it missed the refractive index measured below the gap by 3% on average."}, "notes": ["Spin–orbit coupling, which is left out, narrows the band gap by an estimated 0.05 eV, and may move the onsets by as much.", "The onsets share the error of HSE06's gap. In our tests on eight chalcogenides of divalent manganese, HSE06 missed the measured gap by 0.3 eV on average, and was about 1 eV too narrow in the one oxide.", "The remaining notes are on the crystal's structure and ground state.", "Without a U, the gap in r²SCAN+rVV10 of a compound with moments on an open d shell can be several times too narrow.", "r²SCAN+rVV10 can choose the wrong magnetic order, or give one to a crystal that really has none."], "caution": "Some of these results are doubtful; see the notes after them.", "values": {"refractive_index_at_long_wavelengths": 3.03, "electronic_permittivity": 9.16, "refractive_index_at_589_nm": 3.81, "refractive_index_at_589_nm_by_polarisation": {"along a": 4.01, "along b": 3.63, "along c": 3.79}, "birefringence_at_long_wavelengths": 0.169, "birefringence_at_589_nm": 0.383, "abbe_number": null, "onset_of_direct_absorption_at_1_per_μm_eV": 1.74, "onset_above_band_gap_eV": 0.27, "onset_of_direct_absorption_at_10_per_μm_eV": 2.23, "direct_absorption_at_589_nm_per_μm": 4.5, "efficiency_of_an_ideal_solar_cell_0.5_μm_thick_by_direct_absorption_percent": 22.9}, "structure": {"cell": {"a": 4.515, "b": 14.882, "c": 12.146}, "sites": [["La", "4a", 0, 0, 0], ["Mn", "4c", 0, 0.4655, 0.25], ["In", "4c", 0, 0.7576, 0.25], ["Te", "4c", 0, 0.0747, 0.25], ["Te", "8f", 0, 0.3577, 0.0709]], "relaxed_in": "r²SCAN+rVV10", "starting_structure": "a calculated one from the Open Quantum Materials Database"}, "ground_state": {"method": "r²SCAN+rVV10", "program": "dft", "energy_above_hull_meV_per_atom": 105, "magnetic_order": "antiferromagnetic"}, "notes_on_the_results": {"notes": ["Every transition is moved up by 0.29 eV, which makes the least direct gap 1.54 eV, as in HSE06. The band gap in HSE06 is 1.47 eV, and without phonons nothing is absorbed between the two.", "The transition across r²SCAN+rVV10's least direct gap is forbidden or nearly so: its Kane energy 2|p|²/m is under 0.01 eV. The first transition at that point whose mean Kane energy is 1 eV or more lies 1.39 eV higher.", "The polarisations' onsets lie close together: their spread, from where one reaches 1 per μm to where all do, is 0.07 eV.", "Up to 9 eV, the mean ε₂, smoothed by 0.1 eV, has a peak of 14 at 4.0 eV.", "Light of 589 nm lies above the direct gap, so the index there is the real part of a complex one, which we haven't tested and which can change fast with the wavelength. The mean index rises by 0.3175 from 656 to 486 nm, for an Abbe number of 8.9, which doesn't count, since the crystal absorbs at or near those wavelengths.", "Sunlight (AM1.5G) offers 29.9 mA/cm² above the band gap of 1.47 eV, of which a film 500 nm thick on a mirror, with no reflection at its front, absorbs 21.3 by direct transitions. With only the radiative loss of a perfect absorber with that gap, a film's efficiency would be 22.9%.", "In a magnet one shift for all transitions is crude, and those within an ion's own shell, which colour many such crystals, are missing. Its magnetic order, with its orbitals, has less symmetry than the given structure, and so adds to any difference between polarisations. Domains, or warmth, would average that part out. If p, d or f levels of Te form a band edge, spin–orbit coupling mixes them, which can brighten a weak or forbidden transition, though not one that parity forbids. r²SCAN+rVV10 misplaces the f levels of La, so the transitions from or to them are unreliable.", "The order of its spins splits polarisations that the given structure makes alike, so the spread of the onsets is unsure, and the birefringence may owe something to that order."]}, "run_times": {"this_property": ["HSE06 single point with band energies (24 atoms, 12 k-points, bands at 10 k-points, spin-polarised): 2.0 min on 32 vCPUs (Intel Xeon).", "PBEsol+U single point (24 atoms, 4 k-points, spin-polarised): 37 s on 4 vCPUs (Intel Xeon).", "HSE06 single point (24 atoms, 12 k-points, spin-polarised): 1.7 min on 32 vCPUs (Intel Xeon).", "r²SCAN+rVV10 single point with independent-particle optics (24 atoms, 48 k-points, 24-point k-mesh for the optics, 381 bands, k·p interpolation between the k-points, spin-polarised): 9.7 min on 16 vCPUs (Intel Xeon).", "r²SCAN+rVV10 single point with independent-particle optics (24 atoms, 48 k-points, 1 k-point for the optics, 108 empty bands, spin-polarised): 3.5 min on 16 vCPUs (Intel Xeon).", "Together these used 5.5 vCPU-hours."]}}